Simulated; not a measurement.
{"formula": "Au", "space_group": "Fm-3m", "property": "dilute substitutional solute", "of": {"solute": "S"}, "method": {"name": "r²SCAN supercell, relaxed in a fixed cell and corrected for its strain", "program": "dft", "known_error": "In pure non-magnetic metals, plain r²SCAN missed 22 measured heats of solution by 0.13 eV on average and up to 0.5, 32 changes of volume by 0.6 Å³ and up to 3.8, with transition metals' the worst, and 18 bindings with a vacancy by 0.07 eV and up to 0.2, and all three heats at saturation were 0.3 to 0.7 eV too high."}, "notes": ["One atom of S took the place of one of Au in a supercell of 48 atoms that repeats every 10.1 Å, and the atoms were relaxed in the fixed cell.", "No site between the atoms was calculated. Each relaxation kept its starting symmetry, so a lower form with less would have been missed. Zero-point motion and the entropy of vibrations are left out.", "The values leave out spin–orbit coupling."], "values": {"replaces": "Au", "heat_of_solution_from_its_element_eV": 1.39, "heat_of_solution_at_saturation_eV": 1.73, "change_of_volume_Å3_per_solute_atom": 0.8, "strongest_binding_with_a_neighbouring_vacancy_eV": 0.5}, "structure": {"cell": {"a": 4.124}, "sites": [["Au", "4a", 0, 0, 0]], "relaxed_in": "r²SCAN", "starting_structure": "a measured one from the Crystallography Open Database"}, "ground_state": {"method": "r²SCAN", "program": "dft", "energy_above_hull_meV_per_atom": 0, "magnetic_order": "none"}, "notes_on_the_results": {"notes": ["Its heat of solution is 1.39 eV, counted from orthorhombic S₈ (space group Fddd). At saturation the heat is 1.73 eV, with a chemical potential, counted from the element at 0 K, of −0.34 eV for S, in equilibrium with solid Au₂S from the Materials Project. The higher that is, the less dissolves.", "Relaxing moves the nearest atoms: 12 Au by 0.01 Å outwards on average. By the cell's stress and the host's bulk modulus, each atom of S would swell the crystal by 0.8 Å³, or 5% of a mean atom's volume. No moment was put on the solute.", "Its binding energy with a vacancy of Au at 2.92 Å is 0.50 eV, so they attract. There the S moves 0.90 Å towards the empty site, which is 31% of the way. That is counted from the solute and the vacancy in cells of their own, with every cell corrected for its strain."]}, "run_times": {"this_property": ["Choice of a supercell: 2 s on 16 vCPUs (AMD EPYC).", "r²SCAN single point, 3 runs (1 atom, 8,640 k-points): 40 to 45 s each on 4 vCPUs (AMD EPYC), summing to 2.2 min.", "r²SCAN single point, 3 runs (180 k-points): from 3.2 min to 4.9 min (both of those: 47 atoms) on 16 vCPUs (AMD EPYC), summing to 12 min.", "r²SCAN relaxation in a fixed cell, 6 runs (3×3×3 k-mesh): from 42 s (48 atoms, 3 steps) to 3.0 min (47 atoms, 7 steps) on 16 vCPUs (AMD EPYC), summing to 8.0 min.", "Together these used 5.6 vCPU-hours.", "Its runs, timed or not, include those on the perfect crystal, but not any shared ones behind its elements' energies and its competing phases."]}}